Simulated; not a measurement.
{"formula": "Fe5C2", "space_group": "C2/c", "property": "surface energy and work function", "of": {"face": "(3 1 0)", "termination": "C, with Fe at 0.09 Å beneath it as cut"}, "method": {"name": "r²SCAN on a slab", "program": "dft", "known_error": "In our r²SCAN tests on four faces of Fe and Ni, work functions were 0.25 to 1.0 eV too low, and Fe's mean surface energy matched measurement; other magnets' are untested."}, "notes": ["The slab was started in the crystal's magnetic order, and no other was tried at the face.", "The surface stress is rough: in our test on one face of a metal, it went from 0.8 to 1.9 N/m with the mesh and the thickness.", "The moments are sizes, for each element's outermost atoms, however deep those lie. Each is within a sphere whose radius is about 0.4 of its atom's shortest bond, so a change in that bond at the face changes the value by that alone.", "The cut parts a slightly buckled plane of atoms, and a face that ends in the whole plane can have very different values.", "The cut breaks 50.8 Fe–Fe (2.43 to 2.82 Å) and 26.5 Fe–C (2.00 to 2.58 Å) bonds per nm², for the two new faces together.", "The slab is bare and stoichiometric. A learned potential (PET-OMat) chose its cut and starting positions, from which r²SCAN relaxed it. A reconstruction may have been missed, and no other thickness was tried.", "The remaining notes are on the crystal's structure and ground state.", "r²SCAN puts the magnetic metals Cr, Fe and Co too low in energy beside many of their compounds, so one that has been made can seem unstable, most of all where that element is among its competing phases.", "r²SCAN can give a metal moments that are too large, or that the real one lacks, and can choose the wrong order."], "structure": {"cell": {"a": 11.335, "b": 4.614, "c": 5.08, "beta": 98.42}, "sites": [["Fe", "4e", 0, 0.0776, 0.25], ["Fe", "8f", 0.0951, 0.42, 0.9152], ["Fe", "8f", 0.2174, 0.0909, 0.3131], ["C", "8f", 0.1126, 0.1911, 0.585]], "relaxed_in": "r²SCAN", "starting_structure": "a calculated one from the Materials Project", "slab": {"atoms": 56, "thickness_A": 11.6, "surface_cell": {"a": 5.08, "b": 8.95, "gamma": 95.3}}}, "values": {"surface_energy_J_per_m2": 1.95, "work_function_eV": 4.33, "tensile_surface_stress_averaged_over_directions_N_per_m": 2.4, "outer_atoms_move_out_from_slab_middle_A": {"C": -0.21}, "moment_within_spheres_of_topmost_atoms_μB": {"Fe": 2.63}, "their_moment_within_spheres_in_the_crystal_μB": {"Fe": 2.31}}, "ground_state": {"method": "r²SCAN", "program": "dft", "energy_above_hull_meV_per_atom": 173, "magnetic_order": "ferromagnetic"}, "run_times": {"this_property": ["The learned potential PET-OMat, first guess at the structure, which DFT may not use (14 atoms): 11 s on 4 vCPUs (Intel Xeon).", "The learned potential PET-OMat, screening and relaxations of candidate slabs, 4 runs: from 56 s (at most 96 atoms, 1 face) to 3.4 min (at most 96 atoms, 12 faces) on 16 vCPUs (AMD EPYC), summing to 6.9 min.", "r²SCAN relaxation in a fixed cell (56 atoms, 40 k-points, spin-polarised, cell with vacuum, 7 steps): 4.6 min on 16 vCPUs (AMD EPYC).", "r²SCAN relaxation in a fixed cell, 2 runs (spin-polarised, cell with vacuum): 7 s (28 atoms, 64 k-points, 6 steps) and 10 s (56 atoms, 32 k-points, 8 steps) on one H100 GPU.", "r²SCAN single point, 5 runs (spin-polarised): from 75 s (14 atoms, 1,584 k-points) to 4.2 min (56 atoms, 77 k-points, cell with vacuum) on 16 vCPUs (AMD EPYC), summing to 11 min.", "r²SCAN single point (56 atoms, 66 k-points, spin-polarised, cell with vacuum): 7 s on one H100 GPU.", "r²SCAN relaxation in a fixed cell (42 atoms, 48 k-points, spin-polarised, cell with vacuum, 7 steps): 2.8 min on 16 vCPUs (AMD EPYC).", "r²SCAN single point, 2 runs (spin-polarised): 86 s (14 atoms, 1,404 k-points) and 2.8 min (42 atoms, 108 k-points, cell with vacuum) on 16 vCPUs (AMD EPYC).", "Together these used 7.8 vCPU-hours and 24 s of an H100.", "These runs were for 4 cuts of its faces together."]}}